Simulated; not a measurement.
{"formula": "CsTh2(PO4)3", "space_group": "C2/c", "property": "Seebeck coefficient against doping and temperature", "of": {"carriers": "holes"}, "method": {"name": "Boltzmann equation at a constant relaxation time, on r²SCAN's bands with spin–orbit coupling", "program": "The DFT code and BoltzTraP2 26.3.1", "known_error": "In our only tests with gaps over 1 eV in r²SCAN, on three oxides and TiCoSb, whose gaps reach 2.2 eV, it fell short of all 14 measured coefficients, typically by a third. Our checks add no k-points between the lines that a note describes, so a value can occasionally be off by several times what they show, above all where many bands cross near an edge, as in a supercell."}, "notes": ["Each mass is that of one parabolic band with as many holes and the same conductivity or Seebeck coefficient.", "The values without an axis are for grains of all orientations side by side. In so low a symmetry the axes are the conductivity's principal ones, which are found anew at each doping and temperature.", "While one sign of carrier conducts, the coefficient depends on how the relaxation time changes with energy, and not on its length. The second set of values has scattering in proportion to the density of states, which in doped crystals missed measurements by more, nearly always falling short, and sometimes had the wrong sign.", "Doping only moves the Fermi level in the static crystal's bands, which is crude at 10²¹ per cm³. Phonon drag and polarons are left out, and whether the crystal can be so doped or so heated isn't calculated.", "The remaining notes are on the crystal's structure and ground state.", "The gap in r²SCAN is typically 20 to 30% too narrow, by our tests."], "caution": "Some of these results are doubtful; see the notes after them.", "structure": {"cell": {"a": 17.996, "b": 6.992, "c": 8.189, "beta": 103.22}, "sites": [["Cs", "4e", 0, 0.0879, 0.25], ["Th", "8f", 0.155, 0.4065, 0.0318], ["P", "4e", 0, 0.5889, 0.25], ["P", "8f", 0.1929, 0.0918, 0.6791], ["O", "8f", 0.0275, 0.2937, 0.9108], ["O", "8f", 0.0718, 0.4694, 0.2428], ["O", "8f", 0.1473, 0.0931, 0.1445], ["O", "8f", 0.156, 0.2563, 0.5681], ["O", "8f", 0.2044, 0.1521, 0.8671], ["O", "8f", 0.2229, 0.4466, 0.3304]], "relaxed_in": "r²SCAN", "starting_structure": "a calculated one from the Materials Project"}, "values": {"net_doping_per_cm3": [1e+18, 1e+19, 1e+20, 1e+21], "seebeck_coefficient_microvolt_per_K": {"300 K": [677, 479, 282, 103], "600 K": [755, 557, 359, 167], "900 K": [798, 599, 401, 205]}, "seebeck_coefficient_with_scattering_by_density_of_states_microvolt_per_K": {"300 K": [638, 440, 243, 49], "600 K": [709, 511, 313, 118], "900 K": [756, 557, 359, 163]}, "seebeck_coefficient_by_axis_microvolt_per_K": {"best conducting": {"300 K": [674, 476, 278, 94], "600 K": [746, 548, 350, 156], "900 K": [786, 588, 389, 192]}, "second": {"300 K": [675, 477, 282, 112], "600 K": [765, 566, 369, 179], "900 K": [812, 613, 415, 221]}, "third": {"300 K": [703, 505, 308, 129], "600 K": [777, 579, 381, 186], "900 K": [817, 619, 421, 224]}}, "conductivity_over_relaxation_time_1e18_per_ohm_m_s": {"300 K": [0.0064, 0.064, 0.63, 4.9], "600 K": [0.0039, 0.039, 0.38, 3.2], "900 K": [0.0026, 0.026, 0.26, 2.3]}, "conductivity_over_relaxation_time_by_axis_1e18_per_ohm_m_s": {"best conducting": {"300 K": [0.012, 0.12, 1.2, 9.1], "600 K": [0.007, 0.07, 0.69, 5.7], "900 K": [0.0045, 0.045, 0.45, 3.9]}, "second": {"300 K": [0.005, 0.05, 0.48, 3.8], "600 K": [0.0031, 0.031, 0.31, 2.6], "900 K": [0.0022, 0.022, 0.22, 2.0]}, "third": {"300 K": [0.002, 0.02, 0.2, 1.8], "600 K": [0.0014, 0.014, 0.14, 1.3], "900 K": [0.0011, 0.011, 0.11, 0.99]}}, "fermi_level_below_the_valence_band_top_eV": {"300 K": [-0.15, -0.09, -0.03, 0.06], "600 K": [-0.36, -0.24, -0.12, 0.01], "900 K": [-0.59, -0.41, -0.23, -0.04]}, "conductivity_mass_in_electron_masses": {"300 K": [4.4, 4.4, 4.5, 5.8], "600 K": [7.3, 7.3, 7.4, 8.8], "900 K": [11, 11, 11, 12]}, "seebeck_mass_in_electron_masses": {"300 K": [4.2, 4.1, 4.1, 3.7], "600 K": [3.8, 3.8, 3.8, 3.6], "900 K": [3.5, 3.5, 3.5, 3.4]}, "highest_power_factor_over_relaxation_time_1e10_W_per_m_K2_s": {"300 K": 6.6, "600 K": 9.1, "900 K": 9.7}, "doping_at_that_power_factor_per_cm3": {"300 K": 4e+20, "600 K": 8e+20, "900 K": 1e+21}, "seebeck_coefficient_at_that_power_factor_microvolt_per_K": {"300 K": 175, "600 K": 188, "900 K": 205}, "gap_of_these_bands_eV": 5.23}, "ground_state": {"method": "r²SCAN", "program": "dft", "energy_above_hull_meV_per_atom": 0, "magnetic_order": "none"}, "notes_on_the_results": {"notes": ["The bands have a gap of 5.23 eV, against a gap of 5.24 eV without spin–orbit coupling. r²SCAN puts empty f bands too low and filled ones too high, so these results would be unreliable if the narrow f bands of Th lay near a band edge, which this calculation doesn't tell.", "Within 0.3 eV of their top, the valence bands have maxima at Γ (one valley), at the zone-boundary point k = (0, 0, 0.5) (one valley, 0.07 eV lower), at the zone-boundary point k = (0.5, 0.5, 0) (one valley, 0.11 eV lower) and at a point near k = (0, 0.37, 0) (2 valleys, 0.15 eV lower). Here k is in the reciprocal axes of the conventional cell. Valleys with a barrier of under 15 meV between them count as one. Where two bands cross, the interpolation can make the crossing look like a valley.", "The sums count the calculated bands' states within 1.2 eV of the band edges, with BoltzTraP2's limit on the Fermi function's argument (fd._FD_XMAX) set to 60. For the second set, our script finds the mean squared velocity at each energy in bins of 0.005 meV, on up to eight randomly shifted k-meshes.", "BoltzTraP2 interpolated the bands from 390 k-points that symmetry leaves distinct, and misses further points near the edges by about 1 meV. The crystal's lattice planes lie up to 8.8 Å apart, so each k-point near a band edge was put on a line of 16 across the zone, at right angles to those planes. As a check, the sums were repeated with lines of half as many, and with a Fourier series that is smoother from one line to the next, each time with other random shifts. That changes the given tables of Seebeck coefficients and conductivities by 3% or less, with a coefficient's size taken as at least 86 μV/K and at most 500.", "The highest power factor is sought among the dopings of 10¹⁷ to 10²¹ per cm³ that give the coefficient the carriers' own sign, and leave the Fermi level within 0.5 eV of the gap. At 900 K it is still rising at one of those limits."]}, "run_times": {"this_property": ["r²SCAN+SOC single point with band energies, 2 runs (36 atoms, 30 k-points): 33 s (bands at 31 k-points) and 2.1 min (bands at 67 k-points) on 16 vCPUs.", "r²SCAN+SOC single point with band energies, 3 runs (36 atoms, 30 k-points): from 2.4 min to 7.0 min (both of those: bands at 111 k-points) on 16 vCPUs (Intel Xeon), summing to 12 min.", "BoltzTraP2, band interpolation and Boltzmann transport, 3 runs (36 atoms, 45 bands): from 26 s (200 irreducible k-points) to 29 s (390 irreducible k-points) on 4 vCPUs (Intel Xeon), summing to 83 s.", "BoltzTraP2, band interpolation and search for valleys (36 atoms, 45 bands, 62 irreducible k-points): 1 s on 4 vCPUs (AMD EPYC).", "Together these used 4.1 vCPU-hours."]}}